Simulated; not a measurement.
{"formula": "PdAu3Al", "space_group": "C2/m", "property": "plasma frequency and Fermi velocity", "method": {"name": "r²SCAN", "program": "The DFT code and BoltzTraP2 26.3.1", "known_error": "In our tests on 28 metals, its plasma frequencies missed the measured ones by 13% in the median and were mostly too high, most of all in the magnets Fe and FeSn, at 1.7 and 2.6 times the measured."}, "notes": ["BoltzTraP2 interpolated the bands from 2737 irreducible k-points. The sums over the Fermi surface are at 300 K, without spin–orbit coupling. The plasma frequency is Drude's, unscreened. All electrons are taken to have one mean free path λ, which isn't calculated. Correlations that make electrons heavier are left out."], "values": {"plasma_frequency_eV": 5.59, "rms_fermi_velocity_1e5_m_per_s": 8.29, "resistivity_times_mean_free_path_1e-16_ohm_m2": 14.0, "lowest_plasma_frequency_eV": 5.27, "highest_plasma_frequency_eV": 5.75, "resistivity_times_mean_free_path_along_best_axis_1e-16_ohm_m2": 12.1, "resistivity_times_mean_free_path_along_worst_axis_1e-16_ohm_m2": 16.5}, "structure": {"cell": {"a": 12.047, "b": 2.94, "c": 9.361, "beta": 98.55}, "sites": [["Pd", "4i", 0.041, 0, 0.162], ["Au", "4i", 0.1161, 0, 0.4601], ["Au", "4i", 0.2549, 0, 0.7317], ["Au", "4i", 0.3504, 0, 0.0401], ["Al", "4i", 0.4364, 0, 0.3185]], "relaxed_in": "r²SCAN", "starting_structure": "a calculated one from the Alexandria database"}, "ground_state": {"method": "r²SCAN", "program": "dft", "energy_above_hull_meV_per_atom": 52, "magnetic_order": "none"}, "notes_on_the_results": {"notes": ["The plasma frequency is 5.75 eV at 15° from the normal to the bc plane, 5.72 along b and 5.27 at 15° from c, with a root mean square of 5.59. On their own k-mesh, these sums have 0.28 states per eV and atom at the Fermi level.", "The resistivity times λ is 12.1 × 10⁻¹⁶ Ω m² along b, 14.1 at 14° from the normal to the bc plane and 16.5 at 14° from c, with a harmonic mean of 14.0."]}, "run_times": {"this_property": ["r²SCAN single point with band energies, 9 runs (10 atoms, 324 k-points): from 9 s (bands at 137 k-points) to 35 s (bands at 912 k-points) on 16 vCPUs (AMD EPYC), summing to 3.6 min.", "BoltzTraP2, band interpolation and Boltzmann transport, 4 runs (10 atoms, 6 bands): from 9 s (137 irreducible k-points) to 45 s (2,737 irreducible k-points) on 4 vCPUs (AMD EPYC), summing to 76 s.", "Together these used 63 vCPU-minutes."]}}